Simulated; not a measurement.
{"formula": "Nb6Cr7", "space_group": "R-3m", "property": "magnetic moments under pressure", "method": {"name": "r²SCAN, from cells of slightly less and more volume with the shape and atoms relaxed, at 0 K", "program": "dft", "known_error": "In our tests of r²SCAN on three strongly magnetic metals, the net moment's fall with pressure was within 12% of the measured one in two of them, but three times too small in YFe₂, and in 29 crystals whose d ln m/d ln V was 1 or more, another meta-GGA found no magnetic order in half, and typically differed by a factor of two in the rest."}, "notes": ["The remaining notes are on the crystal's structure and ground state.", "r²SCAN puts the magnetic metals Cr, Fe and Co too low in energy beside many of their compounds, so one that has been made can seem unstable, most of all where that element is among its competing phases.", "r²SCAN can give a metal moments that are too large, or that the real one lacks, and can choose the wrong order."], "caution": "Some of these results are doubtful; see the notes after them.", "structure": {"cell": {"a": 4.922, "c": 27.494}, "sites": [["Nb", "6c", 0, 0, 0.1675], ["Nb", "6c", 0, 0, 0.3507], ["Nb", "6c", 0, 0, 0.4528], ["Cr", "3a", 0, 0, 0], ["Cr", "18h", 0.1652, 0.8348, 0.7402]], "relaxed_in": "r²SCAN", "starting_structure": "a calculated one from the Materials Project"}, "values": {"log_moment_slope_with_log_volume": 19.5, "hydrostatic_bulk_modulus_GPa": 136}, "ground_state": {"method": "r²SCAN", "program": "dft", "energy_above_hull_meV_per_atom": 160, "magnetic_order": "ferrimagnetic", "kind_of_order_is_decided_in_this_method": false}, "notes_on_the_results": {"notes": ["With 0.5% less and more volume (steps of 0.005 in ln V), and the shape and atoms relaxed, in the same magnetic order, the pressure changes by +0.696 and −0.669 GPa, which is a bulk modulus of 136 GPa. Each 1% of volume changes a by 0.42% and c by 0.17%.", "The integral of the spin density's size, which is 0.60 μB per atom, changes by −10.05% when squeezed and by +9.43% when stretched, so d ln m/d ln V is 19.49. The net moment changes by +0.0335 and −0.0417 μB per formula unit.", "The usual steps of 2%, with a looser tolerance on the forces, were set aside, since a cell's spin density had fallen by over half, or doubled. That may be the crystal's own response, in which case these results hold only for small changes of volume, or it may be numerical, as where a run ends in a higher electronic state.", "Its elastic constants didn't settle whether the structure is mechanically stable, and these results are for it with its symmetry kept.", "The three cells that give the values were all relaxed in the DFT code. The run times, inputs and messages also cover those of the larger steps.", "The remaining notes are on the crystal's structure and ground state.", "The magnetic order is undecided, since the lowest states are too close to rank with confidence.", "In its magnetic order, a distortion strains the crystal by up to 0.5% and shifts atoms by up to 0.02 Å, which is averaged out in the structure that is given."]}, "run_times": {"this_property": ["r²SCAN relaxation in a fixed cell, 11 runs (13 atoms, 500 k-points, spin-polarised): from 2.7 min to 11 min (both of those: 4 steps) on 16 vCPUs, summing to 65 min.", "r²SCAN relaxation in a fixed cell, 5 runs (13 atoms, 500 k-points, spin-polarised): from 2.8 min (2 steps) to 4.0 min (3 steps) on 16 vCPUs (Intel Xeon), summing to 17 min.", "Together these used 22 vCPU-hours."]}}